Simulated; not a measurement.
{"material": "amorphous La₀.₇Si₀.₃O₁.₆₅ on Si", "family": "amorphous insulators on silicon, germanium and other cubic channels", "design": {"channel": "Si", "host": "La", "guest": "Si", "share": 0.3, "nitrogen": 0}, "what": "one cell of amorphous La₀.₇Si₀.₃O₁.₆₅", "formula": "La26O61Si11", "method": "Quenched from the melt with the learned potential PET-MAD, which also gave the vibrations, and relaxed with its cell in r²SCAN (our DFT code). The gap with vibrations is from one snapshot, so its difference from the gap at rest is noisy. A gap is at Γ. It passes over one filled level for every 20 anions, and up to as many empty ones that are spread over fewer than ten atoms. The optical permittivity is from r²SCAN in VASP.", "check_against_measurements": {"summary": "This method failed its check, against internal photoemission from one group on 12 channels and photoemission from seven groups on silicon. Between channels, a change in the insulator's conduction edge over the channel's valence edge was 0.68 eV off (root mean square), where 0.5 was allowed and predicting no change gives 0.70. A change of insulator was 0.69 eV off for electrons, against 0.64, and 0.87 for holes, against 0.92. Without silica, both were about twice as far off as predicting no change. Against internal photoemission, the conduction edges of insulators other than silica lay 0.5 eV too low on silicon, on average, and 0.5 eV too high on germanium. Barriers for holes were 0.7 eV too high on average, and Al₂O₃'s and HfO₂'s on silicon 0.9 to 2.3 eV too high. Nine of the alloy channels weren't compared, SiGe among them. The channel's gap, which the barrier for electrons subtracts, is unchecked, as are the density, the permittivity and the bonds.", "properties": {}}, "caveats": ["By our own rule, a cell is partly crystallised if its cations' strongest Bragg peak is over half a perfect crystal's. Glassy ones have 0.15 to 0.4 of it, and some lie between.", "The hybrid's gaps of these glasses can miss those of real films by about 2 eV either way. Silica's is 9.9 eV against a measured 8.9 (Afanas'ev and Stesmans, 2000)."], "quench_ps": 13.8, "partly_crystallised": false, "density_g_cm3": 5.293, "optical_permittivity_zz": 3.641, "gap_ev": {"r2scan": 4.277, "hse06": 5.364, "dielectric_dependent_pbe0": 6.33, "dielectric_dependent_pbe0_with_vibrations": 6.1}, "cations": {"La": {"anions_around": 7.115, "median_bond_angstrom": 2.522}, "Si": {"anions_around": 4.0, "median_bond_angstrom": 1.628}}, "largest_force_left_ev_angstrom": 0.031, "structure_from_learned_potential": {"lattice_angstrom": [[11.56, 0.0, 0.0], [0.0, 11.56, 0.0], [0.0, 0.0, 11.56]], "sites_fractional": [["La", 0.6312, 0.449, 0.6853], ["O", 0.9618, 0.5929, 0.537], ["O", 0.0708, 0.5813, 0.338], ["Si", 0.9618, 0.645, 0.4072], ["La", 0.0408, 0.463, 0.6849], ["La", 0.6324, 0.8953, 0.7831], ["Si", 0.8804, 0.4425, 0.8925], ["La", 0.6629, 0.5294, 0.2893], ["O", 0.5607, 0.528, 0.1096], ["O", 0.3053, 0.1238, 0.0236], ["O", 0.0402, 0.3299, 0.2075], ["La", 0.2151, 0.168, 0.2135], ["O", 0.4911, 0.9074, 0.6092], ["O", 0.8027, 0.5247, 0.981], ["O", 0.8927, 0.1357, 0.5793], ["Si", 0.3836, 0.4432, 0.3268], ["La", 0.2402, 0.7199, 0.2318], ["O", 0.2684, 0.5622, 0.6535], ["La", 0.406, 0.2797, 0.8199], ["Si", 0.4335, 0.1469, 0.0771], ["O", 0.56, 0.7059, 0.4105], ["O", 0.5785, 0.6668, 0.6545], ["O", 0.2517, 0.8121, 0.4136], ["O", 0.2948, 0.3524, 0.2639], ["Si", 0.3122, 0.4444, 0.5913], ["La", 0.7874, 0.182, 0.7733], ["O", 0.6815, 0.541, 0.5035], ["O", 0.894, 0.0127, 0.3247], ["La", 0.5743, 0.1786, 0.359], ["La", 0.785, 0.9696, 0.5126], ["La", 0.3098, 0.9679, 0.864], ["O", 0.1865, 0.9586, 0.2018], ["Si", 0.6366, 0.6738, 0.524], ["O", 0.2546, 0.7918, 0.7768], ["La", 0.8774, 0.1964, 0.2165], ["La", 0.1718, 0.762, 0.6004], ["O", 0.32, 0.47, 0.4519], ["La", 0.3555, 0.4775, 0.0514], ["O", 0.977, 0.7848, 0.4168], ["O", 0.0422, 0.0905, 0.092], ["La", 0.9629, 0.5146, 0.1543], ["O", 0.7532, 0.3081, 0.6076], ["O", 0.6361, 0.9855, 0.3721], ["O", 0.7808, 0.3906, 0.1943], ["O", 0.7437, 0.7647, 0.5306], ["Si", 0.5024, 0.0484, 0.6186], ["La", 0.5287, 0.7478, 0.0677], ["O", 0.4305, 0.3915, 0.6404], ["O", 0.342, 0.6634, 0.9909], ["O", 0.1308, 0.6004, 0.1003], ["O", 0.203, 0.353, 0.597], ["O", 0.37, 0.5615, 0.2549], ["La", 0.1084, 0.1509, 0.6223], ["O", 0.4674, 0.2773, 0.0372], ["La", 0.6521, 0.3656, 0.0246], ["La", 0.8567, 0.7094, 0.7063], ["O", 0.048, 0.6662, 0.7375], ["O", 0.6982, 0.1532, 0.1182], ["O", 0.6278, 0.2946, 0.8214], ["O", 0.4434, 0.0854, 0.7409], ["O", 0.7157, 0.0423, 0.9117], ["O", 0.4528, 0.1062, 0.5006], ["O", 0.6434, 0.07, 0.6361], ["O", 0.1425, 0.905, 0.9809], ["O", 0.9923, 0.8618, 0.1501], ["La", 0.117, 0.7024, 0.9254], ["O", 0.4288, 0.1326, 0.2167], ["La", 0.0983, 0.2462, 0.9266], ["La", 0.0828, 0.955, 0.3851], ["O", 0.849, 0.3135, 0.938], ["La", 0.4569, 0.8807, 0.3944], ["O", 0.0008, 0.2678, 0.7551], ["La", 0.8152, 0.8442, 0.2401], ["O", 0.75, 0.6928, 0.1103], ["O", 0.8201, 0.9001, 0.7073], ["O", 0.8554, 0.6247, 0.3152], ["Si", 0.847, 0.2566, 0.5181], ["O", 0.511, 0.3889, 0.3422], ["O", 0.2504, 0.3642, 0.9169], ["Si", 0.7864, 0.6703, 0.9771], ["O", 0.1103, 0.953, 0.584], ["O", 0.476, 0.4793, 0.869], ["O", 0.6903, 0.7072, 0.8827], ["O", 0.0162, 0.4667, 0.9113], ["O", 0.5181, 0.0528, 0.0162], ["O", 0.1367, 0.1624, 0.3959], ["O", 0.4756, 0.8358, 0.888], ["La", 0.4156, 0.657, 0.7947], ["O", 0.679, 0.9184, 0.1028], ["O", 0.7809, 0.2247, 0.3978], ["La", 0.12, 0.3816, 0.3902], ["O", 0.4173, 0.8125, 0.2107], ["O", 0.2065, 0.1377, 0.7969], ["Si", 0.6597, 0.0412, 0.0402], ["O", 0.9614, 0.3372, 0.5041], ["O", 0.8402, 0.4842, 0.7644], ["Si", 0.0855, 0.9538, 0.0995], ["O", 0.91, 0.7151, 0.9335]]}, "structure_after_r2scan": {"lattice_angstrom": [[11.478, 0.233, -0.207], [0.233, 11.283, 0.048], [-0.207, 0.048, 11.87]], "sites_fractional": [["La", 0.6249, 0.4245, 0.6706], ["O", 0.021, 0.5652, 0.5021], ["O", 0.0795, 0.5971, 0.3047], ["Si", 0.9785, 0.6442, 0.392], ["La", 0.9833, 0.451, 0.6596], ["La", 0.6048, 0.9457, 0.8142], ["Si", 0.8708, 0.4517, 0.8934], ["La", 0.67, 0.5199, 0.2948], ["O", 0.5585, 0.5295, 0.1116], ["O", 0.3022, 0.1246, 0.0177], ["O", 0.0444, 0.3346, 0.2048], ["La", 0.2149, 0.1668, 0.2125], ["O", 0.5523, 0.9179, 0.6033], ["O", 0.7953, 0.532, 0.9841], ["O", 0.8927, 0.1185, 0.5709], ["Si", 0.3841, 0.4419, 0.3342], ["La", 0.2338, 0.7264, 0.2259], ["O", 0.2917, 0.574, 0.6493], ["La", 0.4078, 0.2745, 0.8216], ["Si", 0.4312, 0.1483, 0.0717], ["O", 0.5867, 0.7014, 0.418], ["O", 0.591, 0.6462, 0.6525], ["O", 0.2483, 0.8023, 0.4121], ["O", 0.2971, 0.351, 0.2695], ["Si", 0.3073, 0.4451, 0.5926], ["La", 0.8059, 0.1694, 0.7771], ["O", 0.7051, 0.5233, 0.506], ["O", 0.888, 0.0204, 0.3286], ["La", 0.5708, 0.1679, 0.3579], ["La", 0.7619, 0.9624, 0.5255], ["La", 0.2817, 0.9566, 0.8681], ["O", 0.1838, 0.9569, 0.206], ["Si", 0.6593, 0.6586, 0.5325], ["O", 0.2397, 0.7807, 0.7772], ["La", 0.8789, 0.2062, 0.2261], ["La", 0.1548, 0.7459, 0.597], ["O", 0.3193, 0.465, 0.4552], ["La", 0.35, 0.4776, 0.0621], ["O", 0.9786, 0.783, 0.4237], ["O", 0.0395, 0.0923, 0.0866], ["La", 0.966, 0.5214, 0.1456], ["O", 0.7941, 0.3179, 0.6213], ["O", 0.6368, 0.9678, 0.3649], ["O", 0.788, 0.3956, 0.1871], ["O", 0.7668, 0.7474, 0.556], ["Si", 0.5039, 0.0576, 0.5946], ["La", 0.5238, 0.7487, 0.071], ["O", 0.421, 0.3711, 0.6418], ["O", 0.3488, 0.6616, 0.9843], ["O", 0.1478, 0.5851, 0.0875], ["O", 0.1886, 0.3696, 0.5992], ["O", 0.3718, 0.5633, 0.2626], ["La", 0.1154, 0.1521, 0.6172], ["O", 0.4632, 0.2826, 0.037], ["La", 0.648, 0.3717, 0.0142], ["La", 0.83, 0.7338, 0.7461], ["O", 0.0174, 0.6622, 0.7263], ["O", 0.6894, 0.162, 0.1383], ["O", 0.6301, 0.272, 0.8101], ["O", 0.4509, 0.0818, 0.7195], ["O", 0.7359, 0.059, 0.9387], ["O", 0.4233, 0.0747, 0.4794], ["O", 0.6222, 0.1315, 0.5732], ["O", 0.1356, 0.8871, 0.9944], ["O", 0.9881, 0.8644, 0.1638], ["La", 0.1184, 0.678, 0.9139], ["O", 0.4301, 0.1272, 0.206], ["La", 0.1036, 0.256, 0.9224], ["La", 0.0812, 0.9581, 0.3874], ["O", 0.847, 0.3172, 0.9314], ["La", 0.4545, 0.8654, 0.3989], ["O", 0.9991, 0.2571, 0.7529], ["La", 0.8071, 0.8521, 0.2536], ["O", 0.7499, 0.6931, 0.1234], ["O", 0.7872, 0.939, 0.7268], ["O", 0.8597, 0.6188, 0.3196], ["Si", 0.8491, 0.2472, 0.5156], ["O", 0.5152, 0.3859, 0.3521], ["O", 0.2528, 0.3743, 0.9133], ["Si", 0.7839, 0.6816, 0.994], ["O", 0.1181, 0.9527, 0.584], ["O", 0.4957, 0.4718, 0.8645], ["O", 0.6861, 0.7357, 0.9037], ["O", 0.0084, 0.4712, 0.9081], ["O", 0.5252, 0.063, 0.0048], ["O", 0.1399, 0.1626, 0.3887], ["O", 0.4608, 0.8448, 0.8849], ["La", 0.4263, 0.6529, 0.7952], ["O", 0.6755, 0.9222, 0.1095], ["O", 0.7676, 0.2404, 0.4017], ["La", 0.1219, 0.3887, 0.39], ["O", 0.4194, 0.8106, 0.2146], ["O", 0.2137, 0.1396, 0.7933], ["Si", 0.6659, 0.0522, 0.0538], ["O", 0.9684, 0.316, 0.4919], ["O", 0.8159, 0.5, 0.7727], ["Si", 0.0785, 0.9506, 0.1049], ["O", 0.9113, 0.7162, 0.955]]}, "run_times": ["r²SCAN and HSE06 on the channel's crystal in our DFT code (8 atoms): 26 s on 16 vCPUs (Intel Xeon).", "melt, quench and vibrations of the glass with PET-MAD, 6 runs (98 atoms): 1,743 to 2,119 s each on 4 vCPUs (AMD EPYC).", "r²SCAN relaxation of the glass in our DFT code, 6 runs (98 atoms): 202 to 848 s each on 16 vCPUs (AMD EPYC, Intel Xeon).", "levels of the glass in our DFT code, once with HSE06 and twice with dielectric-dependent PBE0, 6 runs (98 atoms): 207 to 514 s each on 16 vCPUs (AMD EPYC).", "melt and quench of the insulator on the channel with PET-MAD, 10 runs (210 atoms): 507 to 1,157 s each on 16 vCPUs (AMD EPYC, Intel Xeon).", "r²SCAN relaxation of the stack in our DFT code, 10 runs (210 atoms): 143 to 371 s each on 16 vCPUs (AMD EPYC, Intel Xeon)."]}